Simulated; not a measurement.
{"formula": "CaSnSeS", "space_group": "Pmm2", "property": "second-order optical susceptibility", "method": {"name": "r²SCAN perturbation theory to third order, for the electrons at low frequency with the ions held, on the structure from r²SCAN+rVV10", "program": "The DFT code, with our own scripts for the figures over directions", "known_error": "The error of these figures isn't known, since our tests against measurement counted no such run."}, "notes": ["The response has local fields but no excitons, and keeps r²SCAN's own gap, which is about 0.2 eV on its k-mesh, though a mesh can miss the band edges.", "Where a cation has a lone pair, as Pb, Bi and Sn can, r²SCAN can greatly overstate the polar distortion, as it did in PbTiO₃ and Sn₂P₂S₆.", "The remaining notes are on the crystal's structure and ground state.", "With spin–orbit coupling a gap in r²SCAN+rVV10 is usually too narrow, so it needn't be nearer the real one than the gap without."], "caution": "Some of these results are doubtful; see the notes after them.", "structure": {"cell": {"a": 4.124, "b": 5.866, "c": 4.182}, "sites": [["Ca", "1a", 0, 0, 0], ["Sn", "1d", 0.5, 0.5, 0.4677], ["Se", "1c", 0.5, 0, 0.497], ["S", "1b", 0, 0.5, 0.033]], "relaxed_in": "r²SCAN+rVV10", "starting_structure": "a calculated one from the Alexandria database"}, "values": {"powder_d_pm_per_V": null, "largest_d_with_pump_and_harmonic_polarised_alike_pm_per_V": null}, "ground_state": {"method": "r²SCAN+rVV10", "program": "dft", "energy_above_hull_meV_per_atom": 82, "magnetic_order": "none"}, "notes_on_the_results": {"notes": ["This run failed a check, so its figures are only in these notes, as calculated, and aren't given as values. In r²SCAN+rVV10 the gap is only 0.10 eV, under our limit of 0.3 eV, below which a response of third order may be far off. In r²SCAN+rVV10 the least direct gap is only 0.18 eV, under our limit of 0.7 eV, below which a response of third order depends strongly on the gap, and may not be converged.", "d = χ⁽²⁾/2 in pm/V, with x, y and z along a, b and c: d₃₁ = +2908, d₃₂ = +691, d₃₃ = +346, and symmetry gives the rest.", "Kurtz and Perry's root mean square over orientations, as for a powder, is 2041 pm/V. With the pump and its harmonic polarised alike, d reaches 3426 pm/V, at θ = 54° from z and φ = 0° from x.", "The electrons' refractive index at low frequency is 3.968 for light polarised along a, 4.442 along b and 3.704 along c. Miller's ratio, the powder's d over the cube of the mean susceptibility of 15.4, is 0.559 pm/V. The run bounds its own numerical error at 0.40 pm/V in an entry of d.", "Spin–orbit coupling, which this response leaves out, closes the crystal's calculated gap, and if it closes the real one these values don't hold.", "The remaining notes are on the crystal's structure and ground state.", "In r²SCAN+rVV10, a gap as narrow as this crystal's is often half the real one, or less."]}, "run_times": {"this_property": ["r²SCAN DFPT Raman tensors and χ⁽²⁾ with their ground state (4 atoms, 144 k-points, 2,805-point k-mesh for the density and further k-points of its own for the field's response): 22 min on 16 vCPUs (Intel Xeon)."]}}